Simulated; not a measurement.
{"formula": "MnGe", "space_group": "P6/mmm", "property": "magnetocrystalline anisotropy and orbital moments", "method": {"name": "r²SCAN with spin–orbit coupling, in the projected form, by second variation, summed by tetrahedra, without the spins' canting", "program": "dft", "known_error": "On 20 ferromagnetic metals in our tests, given their measured structures and orders, it had the measured easy direction for 16 and the anisotropy constant within a factor of two for 10, but another order can reverse its sign. r²SCAN has no unique form for spins that can tilt. On 60 random magnets with small cells, in the DFT code but with smearing, older PAW data and coarser k-meshes, the spin–orbit part in its multicollinear form, which we trust less, differed from the projected form's by a median of 21%, and had the other sign for 6."}, "notes": ["The anisotropy field is 2K/M, the magnetic hardness is √(K/μ₀M²), and the bound on the energy product is for a coercivity as large as that field.", "The anisotropy is for 0 K, and includes the dipolar energy. We haven't tested the orbital moments against measurements.", "An element's sites are numbered as they come in the structure.", "The remaining notes are on the crystal's structure and ground state.", "r²SCAN can give a metal moments that are too large, or that the real one lacks, and can choose the wrong order."], "caution": "The crystal's structure or ground state is in some doubt; see the notes after the results.", "structure": {"cell": {"a": 5.074, "c": 4.094}, "sites": [["Mn", "3f", 0.5, 0, 0], ["Ge", "1a", 0, 0, 0], ["Ge", "2d", "1/3", "2/3", 0.5]], "relaxed_in": "r²SCAN", "starting_structure": "a calculated one from the Open Quantum Materials Database"}, "values": {"anisotropy_constant_MJ_per_m3": 0.49, "anisotropy_energy_meV_per_magnetic_atom": 0.092, "easy_axis": "c", "direction_is_clear_of_the_k_point_error": true, "anisotropy_field_T": 1.4, "magnetic_hardness_parameter": 0.92, "bound_on_the_energy_product_kJ_per_m3": 144, "spin_magnetisation_T": 0.85, "orbital_moments_μB": {"spins along c": {"Mn": 0.025, "Ge1": 0.002}, "spins along a": {"Mn": 0.018, "Ge1": -0.003}}}, "measured": ["Measured on MnGe (cubic B20 (FeSi type), P213): saturation moment per atom 1 μB (ceramic, high-field magnetisation).", "Measured on MnGe (B20, P213): saturation moment per atom 0.95 μB (in a saturating field, 5 K, approximate; field-induced technical saturation above about 13 T, helimagnet, magnetization curves)."], "ground_state": {"method": "r²SCAN", "program": "dft", "energy_above_hull_meV_per_atom": 56, "magnetic_order": "ferromagnetic"}, "notes_on_the_results": {"notes": ["Spin–orbit coupling is added to the collinear state by second variation. In r²SCAN the spin moments within atomic spheres are Mn 2.44, Ge1 −0.23, Ge2 −0.12 μB.", "The easy axis is c. Spins at right angles to it, along a, cost 0.092 meV per magnetic atom more, so K = 0.49 MJ/m³, to within about 0.01 from the k-points and how they are summed.", "In meV per magnetic atom, the energy along a less that along c is made of +0.135 from spin–orbit coupling in second variation with smearing, +0.002 from removing the smearing and −0.045 from the dipolar fields between the atoms (without a sample's shape). Half the change in each element's spin–orbit energy is Mn +0.151, Ge −0.016. That splits what two elements cause together equally between them, and would add up to the first part if second order were exact.", "Orbital moments are means over a site's atoms, projected on orthogonalised (Löwdin) atomic orbitals, in second variation, and positive where parallel to the atom's spin.", "The dipolar part is summed over the spin density of the run without spin–orbit coupling. It leaves out each atom's field on itself, taking an atom to be all the points that lie nearest to it. With touching spheres as the atoms, it would be −0.043 meV per magnetic atom, in place of −0.045.", "In its projected form, r²SCAN sees the spin density only along the direction that is being tested, so a tilt of the spins away from that direction has no exchange field. Symmetry lets the spins cant when they lie along some of these directions. The projected form leaves out the energy of that canting, which can exceed the whole anisotropy, and reverse its sign.", "The finest k-mesh has 4,608 points. The directions' energies are summed on it by tetrahedra, which have no smearing but converge more slowly with the k-mesh. The density, the spin and orbital moments and the elements' shares have a Gaussian smearing of 0.1 eV. The PAW data and the cutoff, of 528 eV, are the defaults of the DFT code.", "The remaining notes are on the crystal's structure and ground state.", "Another structure of this formula, one built by analogy with a form of NiGe, in space group P6_3/mmc, lies 26 meV per atom below the crystal."]}, "run_times": {"this_property": ["r²SCAN single point (6 atoms, 576 k-points, spin-polarised): 8 s on 4 vCPUs (Intel Xeon).", "NumPy and SciPy, dipolar sum over the spin density: 2 s on 4 vCPUs (Intel Xeon).", "r²SCAN single point with force-theorem magnetic anisotropy, continued from the converged state (6 atoms, 576 k-points, 4,608-point k-mesh for the non-self-consistent bands, spin-polarised): 63 s on 4 vCPUs (Intel Xeon).", "Together these used 4.9 vCPU-minutes."]}}